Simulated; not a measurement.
{"formula": "KCaCdBr5", "space_group": "C2/c", "property": "electric field gradients and quadrupole couplings", "method": {"name": "r²SCAN+rVV10", "program": "dft", "known_error": "In our tests on 74 crystals, 83 quadrupole couplings of various elements lay typically 10% from the measured ones, and within 25% four times in five, though small ones can be far off."}, "notes": ["The gradients are for atoms at rest. Vzz is the tensor's principal value of largest size. A coupling is the size of eQVzz/h, for the isotope's tabulated quadrupole moment Q (Stone, IAEA, INDC(NDS)-0833, 2021). A site's number counts its element's sites in the structure's order.", "The remaining notes are on the crystal's structure and ground state.", "The gap of a halide in r²SCAN+rVV10 is typically 25 to 35% too narrow, by our tests."], "caution": "Some of these results are doubtful; see the notes after them.", "structure": {"cell": {"a": 9.327, "b": 12.521, "c": 10.224, "beta": 112.34}, "sites": [["K", "4e", 0, 0.3495, 0.25], ["Ca", "4a", 0, 0, 0], ["Cd", "4e", 0, 0.682, 0.25], ["Br", "4e", 0, 0.0903, 0.25], ["Br", "8f", 0.1323, 0.2065, 0.6142], ["Br", "8f", 0.1808, 0.4393, 0.9556]], "relaxed_in": "r²SCAN+rVV10", "starting_structure": "a calculated one from the Alexandria database"}, "values": {"sites": {"K": {"Vzz_1e21_V_per_m2": 1.78, "asymmetry": 0.16, "isotope": "39K", "quadrupole_coupling_size_MHz": 2.6, "highest_NQR_line_MHz": 1.3}, "Ca": {"Vzz_1e21_V_per_m2": -2.13, "asymmetry": 0.23, "isotope": "43Ca", "quadrupole_coupling_size_MHz": 2.1, "highest_NQR_line_MHz": 0.447}, "Cd": {"Vzz_1e21_V_per_m2": -3.6, "asymmetry": 0.73}, "Br1": {"Vzz_1e21_V_per_m2": 6.94, "asymmetry": 0.94, "Vzz_axis": "at 25° to its shortest bond (to Ca)", "isotope": "79Br", "quadrupole_coupling_size_MHz": 51.8, "highest_NQR_line_MHz": 29.5}, "Br2": {"Vzz_1e21_V_per_m2": 20.3, "asymmetry": 0.26, "Vzz_axis": "towards a neighbouring Cd", "isotope": "79Br", "quadrupole_coupling_size_MHz": 151, "highest_NQR_line_MHz": 76.6}, "Br3": {"Vzz_1e21_V_per_m2": 19.6, "asymmetry": 0.17, "Vzz_axis": "towards a neighbouring Cd", "isotope": "79Br", "quadrupole_coupling_size_MHz": 146, "highest_NQR_line_MHz": 73.5}}}, "ground_state": {"method": "r²SCAN+rVV10", "program": "dft", "energy_above_hull_meV_per_atom": 58, "magnetic_order": "none"}, "notes_on_the_results": {"notes": ["By Löwdin's projections, Br1's p orbital along the axis of Vzz holds 1.80 electrons, and the two across it 1.89 each on average; Br2's p orbital along the axis of Vzz holds 1.78 electrons, and the two across it 1.92 each on average; Br3's p orbital along the axis of Vzz holds 1.78 electrons, and the two across it 1.92 each on average. These counts move charge from anions to cations, so they compare only between sites with like neighbours, and to about 0.03 electron. In our tests an imbalance of under 0.2 electron followed the gradient poorly.", "Where the asymmetry is near 1, Vzz's sign and axis say little."]}, "run_times": {"this_property": ["r²SCAN+rVV10 single point with electric field gradients (16 atoms, 84 k-points): 7 s on 16 vCPUs (AMD EPYC).", "r²SCAN+rVV10 single point (16 atoms, 84 k-points): 9 s on 16 vCPUs (AMD EPYC).", "Together these used 4.3 vCPU-minutes."]}}